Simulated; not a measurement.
{"formula": "La2Cu2O5", "space_group": "Pbam", "property": "effective masses", "method": {"name": "r²SCAN without spin–orbit coupling or phonons, as the bare bands' conductivity masses, averaged over each edge's carriers at 300 K", "program": "The DFT code and BoltzTraP2 26.3.1", "known_error": "We have no test on magnets, whose masses depend strongly on the functional."}, "notes": ["A carrier's mass is the harmonic mean over directions.", "The distance to the next band is the least at one k-point, among the states within 0.1 eV of the edge.", "The moments are held in their order, which a real crystal may have lost at 300 K. Another order, even of nearly the same energy, can halve or double a heavy mass.", "The remaining notes are on the crystal's structure and ground state.", "r²SCAN can choose the wrong magnetic order, or give one to a crystal that really has none."], "caution": "Some of these results are doubtful; see the notes after them.", "structure": {"cell": {"a": 5.472, "b": 10.504, "c": 3.883}, "sites": [["La", "4g", 0.193, 0.1382, 0], ["Cu", "4h", 0.2056, 0.3945, 0.5], ["O", "2b", 0, 0, 0.5], ["O", "4g", 0.2135, 0.3964, 0], ["O", "4h", 0.0768, 0.7113, 0.5]], "relaxed_in": "r²SCAN", "starting_structure": "a measured one from the Crystallography Open Database"}, "values": {"electron_mass_mₑ": 1.7, "electron_masses_by_direction_mₑ": {"along a": 1.1, "along c": 1.8, "along b": 3.1}, "electron_density_of_states_mass_mₑ": 2.9, "effective_density_of_conduction_states_at_300_K_per_cm3": 1.2e+20, "distance_to_the_next_conduction_band_of_its_spin_eV": 0.0, "hole_mass_mₑ": 2.8, "hole_masses_by_direction_mₑ": {"along c": 2.1, "along a": 3.3, "along b": 3.6}, "hole_density_of_states_mass_mₑ": 6.3, "effective_density_of_valence_states_at_300_K_per_cm3": 4e+20, "distance_to_the_next_valence_band_of_its_spin_eV": 0.0}, "ground_state": {"method": "r²SCAN", "program": "dft", "energy_above_hull_meV_per_atom": 13, "magnetic_order": "antiferromagnetic"}, "notes_on_the_results": {"notes": ["Two bands of one spin meet at the valence top.", "The gap of these bands, 0.87 eV, is well under HSE06's, 3.08, but HSE06 can overstate the gaps of such compounds, so either may be the nearer.", "The magnetic cell is twice as large as the crystal's primitive cell. That folds the bands, so the next band can be the same one, brought from another wavevector.", "The remaining notes are on the crystal's structure and ground state.", "Without a U, the gap in r²SCAN of a compound with moments on an open d shell can be several times too narrow."]}, "run_times": {"this_property": ["r²SCAN single point with band energies, 9 runs (36 atoms, 96 k-points, spin-polarised): from 34 s (bands at 2 k-points) to 7.5 min (bands at 251 k-points) on 16 vCPUs, summing to 27 min.", "BoltzTraP2, band interpolation and Boltzmann transport (36 atoms, 16 bands, 677 irreducible k-points): 16 s on 4 vCPUs (AMD EPYC).", "Together these used 7.2 vCPU-hours."]}}